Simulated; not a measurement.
{"formula": "LaZn4", "space_group": "I4/mmm", "property": "Bader charges", "method": {"name": "r²SCAN, with Bader's analysis of the density", "program": "our DFT code", "known_error": "In our tests on over 100 crystals, our DFT code's and VASP's mean charges of an element differed by 0.01 e in the median, and by about 0.3 e at most, in perchlorates, where our DFT code's match a calculation with all the electrons."}, "notes": ["Sites are numbered by element in the order of the structure's list, and are given only where an element's atoms differ by 0.05 e or more.", "A Bader charge is not an oxidation state: in a salt it's usually smaller, and in an alloy it also counts how the atoms share the space.", "Our own script averages the atoms' charges, and gives any maximum of the density on a bond between two like atoms of a non-metal or metalloid to those atoms.", "Electrons between the atoms, as in an electride, count as an atom's unless the density has a maximum there.", "The remaining notes are on the crystal's structure and ground state.", "A measured crystal that otherwise matches it is reported with a distortion to a lower symmetry, which the calculated one lacks."], "values": {"mean_charges_e": {"La": 1.51, "Zn": -0.38}, "charges_of_unlike_sites_e": {"Zn1": -0.3, "Zn2": -0.45}, "mean_basin_volumes_Å3": {"La": 23.1, "Zn": 18.4}}, "structure": {"cell": {"a": 4.367, "c": 10.155}, "sites": [["La", "2a", 0, 0, 0], ["Zn", "4d", 0, 0.5, 0.25], ["Zn", "4e", 0, 0, 0.3787]], "relaxed_in": "r²SCAN", "starting_structure": "a calculated one from the Alexandria database"}, "ground_state": {"method": "r²SCAN", "program": "our DFT code", "energy_above_hull_meV_per_atom": 7, "magnetic_order": "none"}, "notes_on_the_results": {"notes": ["The remaining notes are on the crystal's structure and ground state.", "The crystal lies 7 meV per atom above another structure of this formula, a measured one (COD 2018489) in space group Cmcm."]}, "run_times": {"this_property": ["Our DFT code, r²SCAN single point with Bader charges (5 atoms, 972 k-points): 13 s on 4 vCPUs (AMD EPYC)."]}}